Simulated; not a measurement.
{"formula": "ZnCoMnF6", "space_group": "P-31c", "property": "magnetic ordering temperature, exchange couplings and magnons", "method": {"name": "r²SCAN+U (U = 2.3 eV on Co and 1.7 eV on Mn) fit to collinear orders' energies, with a classical Monte Carlo", "program": "The DFT code and UppASD 6.0.2", "known_error": "On oxides and fluorides with a U it was mostly too low, and came within a quarter of the measured ordering temperature for 7 of 9 in our first test but only 1 of 11 in a second, where it gave 0.1 to 2 times the measured one, and it was far too high for a ferromagnetic iodide."}, "notes": ["The couplings are from the energies of collinear orders, with the relaxed crystal held. 12 runs were made, in cells of up to 36 atoms. The k-meshes have 24 to 48 points.", "In a ferrimagnet the Curie–Weiss temperature describes only the susceptibility far above the transition, and says little about the transition itself.", "The magnons are from linear spin-wave theory without anisotropy.", "The Curie–Weiss temperature is much rougher than an ordering temperature, and can have the wrong sign where couplings compete.", "A coupling's neighbours are the number of such pairs that an atom of its first site has, on average.", "With a U the couplings and magnons may still be too strong. Classical spins order too low, which can hide that in the temperature.", "The remaining notes are on the crystal's structure and ground state.", "In our tests on five chlorides and bromides, the gap in r²SCAN with a U was up to 1.5 eV too narrow. We have tested no fluoride, whose gap may be several eV too narrow.", "r²SCAN+U can choose the wrong magnetic order, or give one to a crystal that really has none."], "caution": "Some of these results are doubtful; see the notes after them.", "values": {"curie_temperature_K": 45, "mean_field_temperature_K": 62, "curie_weiss_temperature_K": -58, "model_keeps_the_order": true, "magnon_bandwidth_meV": 11, "spin_wave_stiffness_meV_Å2": 74, "exchange_stiffness_pJ_per_m": 0.55, "mean_spins_with_what_they_induce_μB": {"Co": 3.0, "Mn": 5.0}, "chief_couplings": [{"pair": "Co–Mn", "distance_Å": 3.78, "neighbours": 6, "spins": "opposed", "J_meV": -2.73}, {"pair": "Co–Mn", "distance_Å": 6.46, "neighbours": 6, "spins": "opposed", "J_meV": -0.01}, {"pair": "Mn–Mn", "distance_Å": 4.55, "neighbours": 2, "spins": "parallel", "J_meV": -0.07}, {"pair": "Mn–Mn", "distance_Å": 6.94, "neighbours": 6, "spins": "parallel", "J_meV": -0.08}, {"pair": "Co–Co", "distance_Å": 5.46, "neighbours": 6, "spins": "parallel", "J_meV": -0.01}]}, "structure": {"cell": {"a": 5.233, "c": 9.107}, "sites": [["Zn", "2c", "1/3", "2/3", 0.25], ["Co", "2d", "2/3", "1/3", 0.25], ["Mn", "2b", 0, 0, 0], ["F", "12i", -0.0022, 0.338, 0.632]], "relaxed_in": "r²SCAN+U (U = 2.3 eV on Co and 1.7 eV on Mn)", "starting_structure": "a calculated one from the Alexandria database"}, "ground_state": {"method": "r²SCAN+U", "program": "dft", "energy_above_hull_meV_per_atom": 15, "magnetic_order": "ferrimagnetic"}, "notes_on_the_results": {"notes": ["They are fitted to E = −Σ J e·e over pairs of unit vectors, so a positive J favours parallel spins. There are 7 couplings, out to 6.9 Å, which take in those of longer bonds. Of the couplings, 2 are too small to tell from none, and taken as none. The fit has no separate term for one bond within that reach, at 6.94 Å, so its coupling is either missing or taken in by others. The fit misses the energies by 0.01 meV per spin, where those energies span 16 meV per spin.", "All of one atom's couplings add up to: Co +16.4, Mn +15.8 meV. In such a sum each counts as positive where it favours this order. In the model, parallel spins lie 16 meV per spin above this order, with the structure held.", "In the model this order is stable against every small turn, so no spiral, canting or other order lies lower.", "With the same couplings, quantum spins that all had one S would have mean-field and Curie–Weiss temperatures (S + 1)/S times as large as these classical ones. But the model's moments differ in size, and if the real spins do too, no such factor holds."]}, "run_times": {"this_property": ["r²SCAN+U single point, 5 runs (18 atoms, 48 k-points, spin-polarised): 13 to 20 s each on 4 vCPUs (AMD EPYC), summing to 80 s.", "r²SCAN+U single point, 7 runs (36 atoms, 24 k-points, spin-polarised): 12 to 21 s each on 16 vCPUs (AMD EPYC), summing to 2.1 min.", "UppASD, classical Heisenberg Monte Carlo temperature scan with the model's ground state and spin waves (4 spins and 38 couplings per cell, supercells of some thousands of spins): 17 s on 16 vCPUs (Intel Xeon).", "Together these used 43 vCPU-minutes."]}}